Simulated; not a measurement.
{"material": "ZrO2 with Ga on 9.38% of the cation sites and V on 9.38% of the cation sites, stress-free", "series": ["Fluorite oxides with 3 Ga on cation sites and 3 V on cation sites, in a cell of 32 formula units, stress-free: the host changes", "ZrO2 with 3 X on cation sites and 3 V on cation sites, in a cell of 32 formula units, stress-free: the element X changes", "ZrO2 with n Ga on cation sites and n V on cation sites, in a cell of 32 formula units, stress-free: the number n changes"], "method": "Plane-wave PAW DFT in our DFT code, with static nuclei, in a neutral periodic cell of 32 formula units, Zr26Ga3V3O64. Structures were searched with the learned potential PET-MAD, which also proposed the steps, and relaxed on r²SCAN+rVV10's forces at the k-point (¼, ¼, ¼). Values in r²SCAN, PBEsol and LDA are each relaxed again in that functional, on its own lattice, and HSE06's are single points on the r²SCAN+rVV10 structures. Energies, gaps and charges are taken on four k-points that include Γ, after a search for lower electronic states, which also tries spin in the main method, and in the others if the gap is narrow. A gap is between the last filled and the first empty level there, a defect's included. The smooth cutoff is centred at 570 eV, or 510 eV in HSE06. The cell's edges are free and its angles held. The polar phase's long axis is a, its polar and spacer layers alternate along b, and its polar axis is c. Space groups are those of the pure oxides. The starting state was tested for a plateau by relaxing its atoms further, towards 0.001 eV/Å, and then its cell if they moved, and any fall of over 0.5 meV per formula unit was kept. The reversed states and any minimum on a route weren't tested so. The cations are in one fixed quasi-random arrangement. Coordinations are Hoppe's effective ones, with their weighted bond lengths. The dopants' and vacancies' sites aren't searched again in the reversed state, so it can differ in energy. Uniform reversal is a climbing elastic band on which the rows of anions along c are held in step, as is the ions' net shift along a and b. The atoms are otherwise free. A barrier is its top over the starting state. That top wasn't tested for a second unstable direction, so a lower way may lie beside it. The polarisation is half the charge that a reversal moves along c, by Berry phases. Those phases, and the images' and the reversed state's energies, are at (¼, ¼, ¼). The steepest slope is the field along c at which the band's own path would run downhill throughout. Nothing is relaxed in a field, so it only estimates the intrinsic coercive field. Real films switch by nuclei and moving walls, at lower fields.", "known_errors": ["The checks against measurements give mean differences, for r²SCAN+rVV10 unless another method is named. Our marks were set beforehand. A value's is in brackets, and changes between compositions or stresses have to be within 50% of their size, with 80% going the right way.", "The polarisation by the tetragonal route, against spontaneous ones inferred from Y-doped HfO2 films: 12% off on 3 values (mark 20%). This met our marks.", "That polarisation, against √3 times the remanent one of (111) HfO2 films with Ce, Y or Zr: 2.1 times as large on 5 values (mark 20%); the changes are 46% off; 2 of 2 go the right way. This missed our marks. A remanent value counts only the part of a film that is polar and switches.", "The steepest slope of a uniform reversal's energy against its polarisation, on the route where it's least, against the coercive fields along c of (111) HfO2 films with Ce, Y or Zr: 7.7 times as large on 5 values (mark 50%). This missed our marks. Films switch by nuclei and moving walls.", "Barriers have no measured values. Other dopants weren't checked, nor the effects of vacancies or strain.", "VASP's r²SCAN+rVV10 differs by 4% on 22 barriers (of 74 meV per formula unit on average).", "In undoped crystals, on 24 barriers (of 106 meV per formula unit on average), the differences from the RPA are 5% for r²SCAN+rVV10, 7% for r²SCAN, 5% for PBEsol, 9% for LDA and 12% for HSE06.", "The free path is searched twice, the second time harder, and the lower sound one is kept. ", "Our DFT code warns that the Berry phases' mesh is coarse, but 2×2×4 k-points changed 15 polarisations by 0.3% at most.", "Another quasi-random arrangement of the dopants changed 48 uniform barriers by 11% on average, and 37 meV per formula unit at most."], "doubts": ["Some of these results are doubtful; see the notes after them."], "starting_state": {"r²SCAN+rVV10": {"a_b_c_A": [5.301, 5.012, 5.051], "volume_per_cation_site_A3": 33.55, "by_element": {"Ga": {"coordination": 4.7, "bond_A": 1.952, "bader_charge_e": 2.01}, "Zr": {"coordination": 6.3, "bond_A": 2.125, "bader_charge_e": 2.69}, "V": {"coordination": 4.4, "bond_A": 1.803, "bader_charge_e": 2.35}, "O": {"coordination": 2.9, "bond_A": 2.058, "bader_charge_e": -1.3}}, "mean_anion_shifts_from_fluorite_A": {"tetragonal_along_a": 0.407, "polar_along_c": 0.179, "antipolar_along_c": 0.244}}, "gap_eV": {"r²SCAN+rVV10": 2.24, "HSE06": 3.39}}, "uniform_reversal": {"by the tetragonal structure": {"motion": "The threefold oxygens go back through their fluorite sites, and the same layers end polar.", "no_band_to_a_reversed_state": "In r²SCAN+rVV10 the reversed state relaxed to a structure nearer to the tetragonal phase. It ended 0.34 Å rms from the pure tetragonal phase, with 2 atoms over 0.7 Å from its sites, and 28% of the way to the Pbcn phase.", "r²SCAN+rVV10": {"tetragonal_minimum": "a distorted one, in which only 58% of the Hf and Zr that could have eight bonds keep them", "anions'_mean_travel_against_the_cations_A": 0.152, "effective_charge_of_an_anion_over_that_travel_e": -1.9, "images": {"charge_switched_uC_per_cm2": [0.0, 4.0, 7.9, 14.5, 20.2, 24.4, 27.6], "energy_meV_per_formula_unit": [0.0, 4.6, 7.7, 6.9, -2.9, -21.9, -31.2], "largest_force_left_eV_per_A": 0.05}}, "top": {"r²SCAN+rVV10": {"a_b_c_A": [5.287, 5.023, 5.036], "volume_per_cation_site_A3": 33.43, "by_element": {"Ga": {"coordination": 4.1, "bond_A": 1.912, "bader_charge_e": 2.0}, "Zr": {"coordination": 6.1, "bond_A": 2.119, "bader_charge_e": 2.69}, "V": {"coordination": 4.7, "bond_A": 1.836, "bader_charge_e": 2.36}, "O": {"coordination": 2.8, "bond_A": 2.054, "bader_charge_e": -1.3}}, "mean_anion_shifts_from_fluorite_A": {"tetragonal_along_a": 0.391, "polar_along_c": 0.127, "antipolar_along_c": 0.147}}, "gap_eV": {"r²SCAN+rVV10": 2.19, "HSE06": 3.34}}}, "with the layers changing roles": {"motion": "The spacer layers turn polar as the polar ones turn into spacers. Halfway is the Pbcn structure, or the tetragonal one where the antipolar shift vanishes.", "no_band_to_a_reversed_state": "In r²SCAN+rVV10 the reversed state distorted past our own limits for counting it as that phase, or changed its variant. It ended 0.27 Å rms from the pure polar phase, with 4 atoms over 0.7 Å from its sites, and 29% of the way to the Pbcn phase."}, "across the cation planes": {"motion": "The threefold oxygens go on through a plane of cations, by the Pbcm structure. That moves charge the opposite way to the other two routes.", "no_band_to_a_reversed_state": "In r²SCAN+rVV10 the reversed state relaxed to a structure nearer to the tetragonal phase. It ended 0.34 Å rms from the pure tetragonal phase, with 3 atoms over 0.7 Å from its sites, and 24% of the way to the monoclinic phase."}}, "notes_on_the_results": {"doubts": ["The cell that is listed as the polar phase is strongly distorted, and lies 27% of the way to the tetragonal phase. The other energies count from it.", "In LDA, the polar phase relaxed to a structure nearer to the tetragonal phase. It ended 0.30 Å rms from the pure tetragonal phase, with 1 atom over 0.7 Å from its sites, and 11% of the way to the polar phase."]}, "run_times": ["tighter r²SCAN+rVV10 relaxations of the phases in our DFT code, 8 runs (96 atoms): 65 to 209 s each on 8 vCPUs (AMD EPYC 9755, Intel Xeon 6975P-C, Intel Xeon Platinum 8488C).", "one route's r²SCAN+rVV10 relaxations and elastic bands in our DFT code, with starts and steps from PET-MAD, 3 runs (96 atoms): 262 to 1,027 s each on 8 vCPUs (AMD EPYC 9755).", "r²SCAN+rVV10 single points in our DFT code, with a search for lower electronic states and Bader charges (96 atoms): 1,240 s on 8 vCPUs (AMD EPYC 9755).", "the phases, bands and saddle relaxed again in r²SCAN, in our DFT code, with steps from PET-MAD (96 atoms): 208 s on 8 vCPUs (AMD EPYC 9755).", "tighter r²SCAN relaxations of the phases in our DFT code (96 atoms): 208 s on 8 vCPUs (AMD EPYC 9755).", "r²SCAN single points in our DFT code, with a search for lower electronic states (96 atoms): 275 s on 8 vCPUs (AMD EPYC 9755).", "the phases, bands and saddle relaxed again in PBEsol, in our DFT code, with steps from PET-MAD (96 atoms): 141 s on 8 vCPUs (AMD EPYC 9755).", "tighter PBEsol relaxations of the phases in our DFT code (96 atoms): 175 s on 8 vCPUs (AMD EPYC 9755).", "PBEsol single points in our DFT code, with a search for lower electronic states (96 atoms): 100 s on 8 vCPUs (AMD EPYC 9755).", "the phases, bands and saddle relaxed again in LDA, in our DFT code, with steps from PET-MAD (96 atoms): 387 s on 8 vCPUs (AMD EPYC 9755).", "tighter LDA relaxations of the phases in our DFT code (96 atoms): 110 s on 8 vCPUs (AMD EPYC 9755).", "LDA single points in our DFT code, with a search for lower electronic states (96 atoms): 52 s on 8 vCPUs (AMD EPYC 9755).", "HSE06 single points in our DFT code, with a search for lower electronic states (96 atoms): 38 s on one H100.", "r²SCAN+rVV10 single points in our DFT code, with a search for lower electronic states and Berry phases (96 atoms): 464 s on 8 vCPUs (AMD EPYC 9755)."]}